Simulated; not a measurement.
{"reaction": "In(allyl)Cl2 → InCl2 + allyl", "what": "Loss of allyl from (allyl)dichloroindium as a radical, in the gas", "ligands": {"allyl": "allyl"}, "about": "Each species is calculated as one uncharged molecule in vacuum, in its lowest form found, whatever its form in a real solid, liquid or vapour. Molecules are chosen to fill series, and some have never been made.", "series": ["Loss of allyl from M(allyl)Cl2 as a radical, in the gas", "Loss of X from InCl2X as a radical, in the gas", "Loss of allyl from In(allyl)Z2 as a radical, in the gas"], "method": {"program": "Our DFT code, in Gaussian basis sets, with all electrons and scalar relativity (X2C).", "structures": "Shapes, conformers and spins were searched with the learned potential OrbMol-v2. The lowest few of each spin were then relaxed in PBE0-D3(BJ), which also gave the harmonic vibrations. That used x2c-TZVPPall on C and H, and the energies' basis on other atoms.", "energies": "Single points on those structures, each with a search for lower electronic states, in x2c-TZVPPall (quadruple zeta from K on) with added diffuse functions, and with no counterpoise correction. Open shells are unrestricted, and so is a singlet where that lowers it. Each species has the spin that is lowest in ωB97M-V, which is the main method. ωB97M(2) is a double hybrid.", "CCSD(T)": "On restricted Hartree–Fock orbitals, in x2c-TZVPPall, plus MP2's change on going to x2c-QZVPPall with added diffuse functions. Hf to Hg instead have cc-pwCVTZ-PP and cc-pwCVQZ-PP, with core potentials. The valence is correlated, with any shells just under it, and the rest is frozen. It isn't extrapolated to a complete basis. Where CCSD(T)'s reference wasn't Hartree–Fock's lowest determinant, both runs of MP2 kept that reference, by maximum overlap. ", "ωB97M-V in PySCF": "A repeat in a second code, PySCF, on the same structures, in def2-TZVPPD, which has core potentials beyond Kr and otherwise no relativity.", "thermal_terms": "An ideal gas at 1 bar, of rigid rotors with PBE0-D3(BJ)'s unscaled harmonic vibrations. The entropy of modes under about 100 cm⁻¹ is damped by Grimme's formula. Only one conformer counts, so entropies and free energies of floppy molecules are rough. All the methods share these terms, and the spin–orbit shift.", "charges_and_bond_orders": "Intrinsic charges and spin populations come from our DFT code's own form of intrinsic atomic orbitals, and bond orders are Wiberg–Mayer indices in similar orbitals.", "spin_orbit_coupling": "Its shift is that of self-consistent two-component PBE0, in a triple-zeta basis with spin–orbit core potentials on heavy atoms. A light degenerate radical has its first-order lowering instead, and a free F, Cl or Br atom has its hydride's shift plus that lowering (an atom's from our DFT code's built-in PBE atom)."}, "check_against_measurements": "This reaction counts as unchecked, as the check had too few cases like it. On 36 measured main-group bond enthalpies (nearly all to H, halogens or alkyls, and none of them to Ga or In), ωB97M-V is off by a mean of 10 kJ/mol (3.1%), and passes the marks that were set beforehand.", "check_of_the_search": "Of 139 random reactions that were searched again, with 2.5 times the effort and other random starts, 0 of 263 species and 2 of 32 saddles came out over 4 kJ/mol lower. The largest fall in a barrier was 41 kJ/mol (13%). The reaction enthalpies moved by a mean of 0.1 kJ/mol (0.04%). That leaves out 1 whose repeat hadn't ended.", "doubts": ["Some of these results are doubtful; see the notes after them."], "products_less_reactants": {"enthalpy_at_298_K_kJ_per_mol": {"ωB97M-V": 194.5, "PBE0-D3(BJ)": 181.5, "r²SCAN-D4": 164.1, "ωB97M(2)": 199.9, "CCSD(T)": 197.0, "ωB97M-V in PySCF": 194.0}, "agreement": "The 6 values agree on its sign. They span 36 kJ/mol, or 18% of ωB97M-V's.", "its_parts_kJ_per_mol": {"ωB97M-V electronic energy": 204.9, "spin–orbit shift": 0.2, "PBE0-D3(BJ) zero-point energy": -10.7, "heating to 298 K": 0.2}, "PBE0-D3(BJ)_entropy_at_298_K_J_per_mol_K": 157, "ωB97M-V_Gibbs_energy_at_1_bar_kJ_per_mol": {"298 K": 148, "500 K": 114, "700 K": 79}, "D3(BJ)_dispersion's_part_of_PBE0's_value_kJ_per_mol": 9.0}, "the_broken_bond_in_PBE0-D3(BJ)": {"ligand": "allyl", "binds": "by 1 of its 3 possible donor atoms", "distances_Å": {"In–C": [2.157, 2.969, 3.854]}, "sum_of_those_bonds'_orders": 0.9, "relaxed_force_constant_N_per_m": 177, "ligand's_intrinsic_charge_e": -0.22, "ligand's_Bader_charge_e": -0.25, "electronic_energy_to_part_the_unrelaxed_fragments_kJ_per_mol": 246, "their_relaxation_afterwards_kJ_per_mol": {"the rest": -2, "the ligand": -52}}, "ceilings_on_the_rate": {"method": "A rough ceiling, as no path was searched: the equilibrium constant, times the rate at which the two products would rejoin if every collision of hard spheres 5 Å across did so, and at most kT/h. A barrier to rejoining, a change of spin or the need to line up makes the real rate lower, perhaps by powers of ten. It's the forward rate alone, in the high-pressure limit, so a small molecule at a reactor's pressure can be far slower, and a surface far faster. The rates aren't checked against measurements, and an error of 10 kJ/mol changes one 8-fold at 300 °C. The methods share their entropies, whose error can be tenfold too, and isn't in the spread.", "200 °C": {"log10_of_the_rate_per_s": {"ωB97M-V": -3.2, "PBE0-D3(BJ)": -1.8, "r²SCAN-D4": 0.1, "ωB97M(2)": -3.8, "CCSD(T)": -3.5}, "spread_across_methods_in_powers_of_ten": 4.0, "in_ωB97M-V": {"set_by": "the products' parting", "ΔH_kJ_per_mol": 193, "log10_of_the_prefactor_of_exp(−ΔH/RT)_per_s": 18.1}}, "300 °C": {"log10_of_the_rate_per_s": {"ωB97M-V": 0.6, "PBE0-D3(BJ)": 1.8, "r²SCAN-D4": 3.3, "ωB97M(2)": 0.1, "CCSD(T)": 0.3}, "spread_across_methods_in_powers_of_ten": 3.3, "in_ωB97M-V": {"set_by": "the products' parting", "ΔH_kJ_per_mol": 192, "log10_of_the_prefactor_of_exp(−ΔH/RT)_per_s": 18.1}}, "400 °C": {"log10_of_the_rate_per_s": {"ωB97M-V": 3.2, "PBE0-D3(BJ)": 4.2, "r²SCAN-D4": 5.6, "ωB97M(2)": 2.8, "CCSD(T)": 3.0}, "spread_across_methods_in_powers_of_ten": 2.8, "in_ωB97M-V": {"set_by": "the products' parting", "ΔH_kJ_per_mol": 191, "log10_of_the_prefactor_of_exp(−ΔH/RT)_per_s": 18.0}}}, "species": [{"species": "In(allyl)Cl2", "name": "(allyl)dichloroindium", "formula": "C3H5Cl2In", "spin": "singlet", "starts_relaxed": {"by the learned potential": 32, "by DFT, until clearly higher": 3}, "in_PBE0-D3(BJ)": {"bonds_to_the_centre": [{"ligand": "allyl", "count": 1, "binds": "by 1 of its 3 possible donor atoms", "distances_Å": {"In–C": [2.157, 2.969, 3.854]}, "sum_of_those_bonds'_orders": 0.9, "relaxed_force_constant_N_per_m": 177, "ligand's_intrinsic_charge_e": -0.22}, {"ligand": "Cl", "count": 2, "distances_Å": {"In–Cl": 2.325}, "bond_order": 0.9, "relaxed_force_constant_N_per_m": 201, "ligand's_intrinsic_charge_e": -0.38}], "angles_degrees": {"Cl–In–Cl": [112], "Cl–In–allyl": [123, 125]}, "centre's_charge_e": {"intrinsic": 0.99, "Bader": 1.45}, "dipole_moment_D": 3.6, "highest_filled_level_eV": -7.37, "orbital_gap_eV": 5.38, "zero_point_energy_kJ_per_mol": 189.0, "entropy_at_298_K_J_per_mol_K": 413, "strongest_harmonic_infrared_bands_[cm⁻¹,km/mol]": [[347, 35], [364, 76], [696, 21], [753, 23], [942, 50]], "atoms_Å": "In 0.000 0.000 0.000; C 1.537 1.381 -0.621; C 2.203 0.815 -1.817; C 1.993 1.212 -3.068; H 2.214 1.487 0.227; H 1.044 2.332 -0.820; H 2.902 0.002 -1.635; H 2.510 0.747 -3.897; H 1.304 2.016 -3.301; Cl -2.281 0.448 -0.059; Cl 0.460 -2.184 0.660"}}, {"species": "InCl2", "name": "indium dichloride", "formula": "Cl2In", "spin": "doublet", "⟨S²⟩_in_ωB97M-V": 0.755, "starts_relaxed": {"by the learned potential": 8, "by DFT, until clearly higher": 3}, "in_PBE0-D3(BJ)": {"bonds_to_the_centre": [{"ligand": "Cl", "count": 2, "distances_Å": {"In–Cl": 2.352}, "bond_order": 0.95, "relaxed_force_constant_N_per_m": 178, "ligand's_intrinsic_charge_e": -0.36}], "angles_degrees": {"Cl–In–Cl": [119]}, "centre's_charge_e": {"intrinsic": 0.72, "Bader": 1.12}, "centre's_intrinsic_spin_population": 0.67, "dipole_moment_D": 2.57, "highest_filled_level_eV": -7.11, "orbital_gap_eV": 2.65, "zero_point_energy_kJ_per_mol": 4.5, "entropy_at_298_K_J_per_mol_K": 312, "strongest_harmonic_infrared_bands_[cm⁻¹,km/mol]": [[320, 19], [349, 82]], "atoms_Å": "In 0.000 0.000 0.000; Cl -2.211 -0.617 0.513; Cl 1.285 -1.389 -1.397"}}, {"species": "allyl", "name": "allyl radical", "formula": "C3H5", "smiles": "[CH2]C=C", "spin": "doublet", "⟨S²⟩_in_ωB97M-V": 0.783}], "notes_on_the_results": {"doubts": ["Our DFT code warned of allyl in CCSD(T) (reference not lowest), so that method's value is less sure."]}, "run_times": ["search over shapes, conformers and spins, with the learned potential OrbMol-v2, 3 runs (3 to 11 atoms): 12 to 59 s each on 4 vCPUs (AMD EPYC).", "PBE0-D3(BJ) relaxations and vibrations, in our DFT code, 3 runs (3 to 11 atoms): 36 to 426 s each on 4 vCPUs (AMD EPYC).", "single points in four functionals, with PBE0's charges and bond orders, in our DFT code, 3 runs (3 to 11 atoms): 14 to 159 s each on 4 vCPUs (AMD EPYC).", "PBE0 single points without and with spin–orbit coupling, in our DFT code, 3 runs (3 to 11 atoms): 6 to 23 s each on 4 vCPUs (AMD EPYC).", "CCSD(T) in a triple-zeta basis, and MP2 in a quadruple-zeta one, in our DFT code (11 atoms): 72 s on 16 vCPUs (AMD EPYC).", "CCSD(T) in a triple-zeta basis, and MP2 in a quadruple-zeta one, in our DFT code, 3 runs (3 to 8 atoms): 14 to 34 s each on 8 vCPUs (AMD EPYC).", "PBE0-D3(BJ) single points of the two unrelaxed fragments, in our DFT code (3 atoms): 9 s on 4 vCPUs (AMD EPYC)."]}